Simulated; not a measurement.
{"formula": "FrBaTaS4", "space_group": "P2_1/m", "property": "spin–orbit splittings at the band edges", "method": {"name": "r²SCAN with spin–orbit coupling", "program": "dft", "known_error": "In our tests on 11 semiconductors with no atom heavier than tellurium, r²SCAN's split-off energies were typically 5% under the measured ones (in Carrier and Wei, arXiv:cond-mat/0403409), while its gaps are usually too narrow, and its spin splittings have had only one test against measurement (Sakano et al., arXiv:1205.3005)."}, "notes": ["The bands, and so the gap, were made self-consistent with spin–orbit coupling, with no atom moved.", "The crystal has an inversion, which with time reversal keeps every level twofold, so no band's spins are split.", "Coordinates of k are in the reciprocal axes of the conventional cell.", "The remaining notes are on the crystal's structure and ground state.", "Nearly all the compounds of Fr from which the hull is built are copies of like elements' compounds, so a missing competing phase is likelier than usual.", "The gap in r²SCAN+rVV10 is typically 20 to 30% too narrow, by our tests."], "structure": {"cell": {"a": 6.807, "b": 7.074, "c": 10.044, "beta": 110.75}, "sites": [["Fr", "2e", 0.1551, 0.25, 0.4134], ["Ba", "2e", 0.2825, 0.25, 0.972], ["Ta", "2e", 0.6736, 0.25, 0.7989], ["S", "2e", 0.857, 0.25, 0.0382], ["S", "2e", 0.8971, 0.25, 0.6777], ["S", "4f", 0.5395, 0.0061, 0.2482]], "relaxed_in": "r²SCAN+rVV10", "starting_structure": "a guess, made by putting other elements into another crystal's structure, with its cell estimated from like compounds, by learned potentials and a fit to DFT's volumes"}, "values": {"r²SCAN_gap_without_the_coupling_eV": 2.97, "r²SCAN_gap_with_the_coupling_eV": 2.95, "valence_top_at": "zone-boundary point k = (0.5, 0, −0.5)", "conduction_bottom_at": "near k = (0.07, 0, −0.27)", "valence_spin_splitting_meV": 0, "valence_spin_splitting_coefficient_α_eV_Å": 0, "conduction_spin_splitting_meV": 0, "conduction_spin_splitting_coefficient_α_eV_Å": 0}, "ground_state": {"method": "r²SCAN+rVV10", "program": "dft", "energy_above_hull_meV_per_atom": 0, "magnetic_order": "none"}, "notes_on_the_results": {"notes": ["Without the coupling, neither edge is a threefold level that lies clear of the other bands, so no split-off energy is given."]}, "run_times": {"this_property": ["r²SCAN single point (14 atoms, 24 k-points): 33 s on 4 vCPUs (Intel Xeon).", "r²SCAN single point (14 atoms, 90 k-points): 11 s on 16 vCPUs (Intel Xeon).", "r²SCAN single point with band energies, 3 runs (14 atoms, 24 k-points): from 14 s (bands at 37 k-points) to 23 s (bands at 77 k-points) on 16 vCPUs (Intel Xeon), summing to 55 s.", "r²SCAN single point with band energies (14 atoms, 24 k-points, bands at 10 k-points): 29 s on 4 vCPUs (Intel Xeon).", "r²SCAN+SOC single point with band energies (14 atoms, 24 k-points, with a search for the band edges over many further k-points): 19 min on 16 vCPUs (Intel Xeon).", "Together these used 5.5 vCPU-hours."]}}